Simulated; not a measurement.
{"material": "amorphous SiO₂/largely crystalline HfO₂ with an oxide layer of 50% B and 50% Sr", "family": "dipole layers between amorphous silica and largely crystalline hafnia", "design": {"dopant": "B", "codopant": "Sr", "share": 50}, "added_cations_1e14_per_cm2": {"B": 3.63, "Sr": 3.63}, "method": "Learned potentials made this structure. NEP89 quenched the two films, and PET-MAD relaxed them, and then, with every mass set to 25 u, melted the middle of the stack at 5000 K, held it at 3200 K for 4.5 ps, cooled it to 1400 K in 9 ps and then to 100 K, and relaxed it. r²SCAN at 500 eV (PAW, Γ point, dipole correction) then relaxed it for up to 12 steps, towards 0.12 eV/Å. Atoms tagged 0 stayed where the potentials put them, and those tagged 2 moved as one body. The undoped stacks' and crystalline oxides' values were calculated beforehand in the DFT code, with the same PAW files. A threshold shift is the vacuum step of a blank, which is the same stack with a layer of HfO₂, less this stack's.", "check_against_measurements": "This method missed its check: for six elements, differences between mean shifts were 0.32 V off, where 0.25 was allowed and predicting no change gives 0.44. That supports a large change's direction, and not its size. The other quantities are unchecked. No measured shift was compared for B. Measured with Sr alone, in other stacks: the most negative of five caps of unknown dose (Kirsch et al., Applied Physics Letters, 2008), whose shifts were 0.25 to 0.6 V in size (Sivasubramani et al., VLSI Symposium 2007).", "limits": "There is no silicon channel, gate metal or fixed charge, and the layer was put at the interface by hand. The potentials have no explicit long-range electrostatics. PET-MAD's energies favour large dipoles more than r²SCAN's do, so it probably exaggerates differences between layers. The slab's free faces can set its gap. The melt's height is fixed by an assumed volume for each oxide, which the added thickness mostly repeats.", "note": "This is one small glass. Its step scatters from glass to glass by 0.6 to 1.2 V, depending on the layer, so only the mean of many is a prediction. A state's shares are as the DFT code divides it among the atoms, and another division would give other shares.", "zero_of_the_shifts": "The blank only adds HfO₂ to HfO₂, which should shift nothing, yet its vacuum step lies 0.26 ± 0.05 V from that of the stack with no layer, for an unknown cause. So the zero of these shifts is unsure by about that much, and those from the blank were mostly more negative than the measured ones.", "threshold_shift_of_all_cells_V": {"mean": -0.779, "standard_error": 0.09, "cells": 127, "mean_from_the_stack_with_no_layer": -0.516}, "r2SCAN": {"vacuum_step_hafnia_less_silica_eV": 0.104, "slab_gap_eV": 3.916, "highest_filled_state_shares": {"O": 0.94, "Si": 0.0, "Hf": 0.05, "B": 0.0, "Sr": 0.0}, "lowest_empty_state_shares": {"O": 0.62, "Si": 0.18, "Hf": 0.07, "B": 0.03, "Sr": 0.11}, "threshold_shift_V": -1.12, "largest_force_left_eV_per_angstrom": 0.106, "dopants": {"B": {"effective_coordination_number": 3.15, "oxygen_bond_angstrom": 1.401, "share_of_its_oxygens_on_Si": 0.17, "share_of_its_oxygens_on_Hf": 0.58}, "Sr": {"effective_coordination_number": 5.25, "oxygen_bond_angstrom": 2.502, "share_of_its_oxygens_on_Si": 0.43, "share_of_its_oxygens_on_Hf": 0.52}}, "Si_O_Si_bridges": 45, "oxygens_on_one_Si": 6, "O_O_bonds": 0}, "structure_from_the_learned_potentials": {"cell_angstrom": [10.5, 10.5, 29.0], "elements": "O Si O O O Si Si Si Si O O Si O O O O Si O O O O O O Si O Si O O O O O Si O O O O Si O O Si O O Si O Si Si O O O Si Si Si Si O Si Si O Si O O O Si Si O O O O O O O O O O Hf O O O Hf Hf Hf O O O Hf O O O O Hf Hf Hf Hf O Hf Hf O O O O O Hf Hf O O O Hf Hf Hf O O O O O O O Hf O O O O O O O Hf O O Hf Hf Hf O O Hf O O O O Hf O O O O O O Hf O B B Sr O O B O O Sr O B Sr O O O Sr O", "tags": "100111011111110000011000110101110111101010111000010100011101000001110001222211122121211111112122112221212221222211121112211212122111221122112212111111111111111111", "positions_angstrom": [[9.907, 9.507, 11.908], [4.524, 10.298, 5.956], [1.972, 4.996, 6.502], [3.548, 0.258, 9.936], [1.62, 4.961, 10.795], [4.545, 0.104, 13.698], [3.104, 3.962, 7.072], [1.702, 7.528, 13.655], [5.678, 8.754, 11.44], [10.06, 6.821, 10.659], [9.593, 4.654, 11.983], [0.978, 9.576, 11.492], [3.814, 1.255, 12.636], [8.273, 0.905, 12.448], [4.598, 0.019, 7.594], [3.506, 0.895, 5.293], [0.924, 6.164, 6.967], [7.426, 4.479, 6.349], [9.435, 8.549, 8.666], [0.803, 6.278, 12.943], [7.252, 9.153, 11.547], [1.912, 10.171, 6.898], [0.801, 6.593, 8.537], [9.848, 1.529, 6.3], [1.836, 8.698, 12.521], [8.047, 4.099, 12.197], [3.828, 8.836, 5.732], [8.112, 3.159, 13.507], [4.62, 3.964, 6.405], [4.76, 9.46, 12.556], [4.397, 4.976, 10.918], [0.104, 7.736, 9.433], [3.237, 8.404, 8.251], [10.449, 1.739, 13.837], [6.655, 4.958, 12.581], [0.019, 4.289, 18.022], [3.031, 1.203, 11.161], [7.57, 10.186, 7.549], [3.661, 10.372, 15.076], [2.565, 8.672, 6.776], [1.104, 8.867, 10.023], [9.697, 3.078, 6.707], [8.864, 1.683, 13.753], [5.45, 7.214, 11.866], [5.756, 5.743, 11.4], [2.15, 1.126, 6.176], [9.974, 0.565, 7.614], [9.91, 5.659, 6.584], [6.497, 2.114, 6.936], [3.069, 4.33, 10.187], [7.138, 0.727, 6.366], [8.497, 10.183, 11.448], [8.919, 4.444, 7.055], [8.658, 4.427, 8.674], [4.135, 9.626, 8.879], [7.326, 4.458, 9.541], [5.248, 8.941, 9.866], [0.31, 5.691, 11.52], [6.092, 4.233, 8.552], [1.535, 0.602, 11.449], [2.488, 2.455, 7.072], [8.942, 10.105, 8.432], [6.124, 3.7, 7.008], [1.508, 7.546, 6.293], [8.492, 1.073, 5.521], [7.599, 3.423, 10.778], [8.667, 0.203, 9.913], [6.901, 5.855, 10.236], [3.309, 4.565, 8.538], [6.03, 0.002, 5.42], [0.724, 1.404, 5.443], [2.979, 2.749, 10.609], [3.6, 2.732, 21.889], [5.35, 3.848, 22.17], [0.104, 5.258, 21.688], [5.344, 5.219, 23.639], [1.776, 1.414, 19.927], [7.198, 0.308, 19.669], [7.077, 5.535, 19.497], [7.103, 1.265, 23.28], [7.101, 0.008, 21.698], [4.81, 3.928, 16.522], [1.849, 10.469, 23.652], [5.52, 2.662, 18.107], [7.098, 7.982, 21.881], [3.516, 2.026, 18.276], [7.236, 4.015, 18.08], [0.141, 1.685, 17.94], [3.55, 0.295, 19.541], [1.759, 2.867, 18.553], [0.092, 5.665, 19.653], [8.798, 8.197, 18.081], [3.589, 5.259, 21.689], [7.016, 10.458, 16.178], [8.854, 3.847, 22.173], [8.847, 5.222, 23.64], [5.48, 1.375, 19.704], [5.432, 6.676, 19.935], [8.856, 10.469, 23.65], [5.351, 10.47, 23.653], [5.348, 9.1, 22.18], [3.619, 5.68, 19.553], [3.597, 0.008, 21.696], [0.033, 4.85, 15.702], [0.103, 2.732, 21.891], [3.594, 6.51, 23.274], [1.851, 3.849, 22.177], [8.903, 2.826, 18.475], [0.102, 0.01, 21.692], [0.097, 7.984, 21.884], [5.354, 2.412, 23.7], [1.843, 7.662, 23.704], [8.862, 6.689, 19.691], [7.05, 6.952, 17.949], [5.214, 0.996, 16.703], [3.602, 1.263, 23.28], [1.919, 9.465, 20.006], [8.886, 9.355, 19.989], [1.787, 6.639, 19.573], [1.853, 2.412, 23.707], [5.348, 7.66, 23.702], [3.144, 6.782, 13.783], [8.895, 4.11, 20.058], [7.096, 6.512, 23.269], [10.23, 6.534, 17.496], [7.093, 5.258, 21.684], [5.431, 8.144, 18.318], [8.849, 9.1, 22.176], [0.103, 1.261, 23.28], [7.118, 9.524, 18.169], [5.398, 9.145, 16.305], [0.192, 0.087, 19.555], [7.105, 2.733, 21.886], [8.844, 7.662, 23.701], [5.226, 9.372, 19.981], [3.958, 6.913, 17.975], [1.846, 9.1, 22.177], [3.596, 7.983, 21.89], [5.215, 4.129, 19.734], [1.765, 4.123, 20.086], [1.847, 5.22, 23.651], [8.852, 2.413, 23.707], [8.916, 1.417, 19.889], [0.097, 6.514, 23.274], [7.405, 1.523, 17.802], [3.37, 5.575, 14.407], [10.402, 5.278, 16.921], [1.939, 7.866, 17.3], [3.534, 4.4, 13.781], [8.369, 1.142, 15.182], [4.405, 10.246, 16.435], [0.029, 9.349, 17.958], [1.104, 8.132, 14.981], [0.037, 10.264, 15.618], [2.941, 4.539, 17.85], [3.706, 4.694, 16.705], [1.086, 3.798, 13.944], [5.975, 0.638, 14.208], [3.208, 5.595, 15.791], [3.612, 9.873, 17.648], [5.498, 3.083, 14.311], [8.488, 9.046, 16.192]]}, "structure_after_r2SCAN": {"cell_angstrom": [10.5, 10.5, 29.0], "elements": "O Si O O O Si Si Si Si O O Si O O O O Si O O O O O O Si O Si O O O O O Si O O O O Si O O Si O O Si O Si Si O O O Si Si Si Si O Si Si O Si O O O Si Si O O O O O O O O O O Hf O O O Hf Hf Hf O O O Hf O O O O Hf Hf Hf Hf O Hf Hf O O O O O Hf Hf O O O Hf Hf Hf O O O O O O O Hf O O O O O O O Hf O O Hf Hf Hf O O Hf O O O O Hf O O O O O O Hf O B B Sr O O B O O Sr O B Sr O O O Sr O", "tags": "100111011111110000011000110101110111101010111000010100011101000001110001222211122121211111112122112221212221222211121112211212122111221122112212111111111111111111", "positions_angstrom": [[9.882, 9.542, 11.894], [4.524, 10.298, 5.956], [1.972, 4.996, 6.502], [3.508, 0.253, 9.889], [1.618, 4.971, 10.746], [4.392, 0.113, 13.538], [3.104, 3.962, 7.072], [1.705, 7.573, 13.578], [5.671, 8.777, 11.383], [10.064, 6.838, 10.656], [9.6, 4.668, 11.952], [0.944, 9.619, 11.445], [3.727, 1.307, 12.524], [8.224, 0.973, 12.374], [4.598, 0.019, 7.594], [3.506, 0.895, 5.293], [0.924, 6.164, 6.967], [7.426, 4.479, 6.349], [9.435, 8.549, 8.666], [0.863, 6.282, 12.888], [7.233, 9.187, 11.54], [1.912, 10.171, 6.898], [0.801, 6.593, 8.537], [9.848, 1.529, 6.3], [1.832, 8.749, 12.45], [8.046, 4.156, 12.178], [3.828, 8.836, 5.732], [8.06, 3.204, 13.471], [4.62, 3.964, 6.405], [4.659, 9.506, 12.379], [4.422, 5.008, 10.83], [0.103, 7.74, 9.43], [3.237, 8.404, 8.251], [10.372, 1.746, 13.8], [6.659, 5.019, 12.537], [-0.332, 4.152, 17.664], [2.962, 1.236, 11.064], [7.57, 10.186, 7.549], [3.424, 10.332, 14.823], [2.565, 8.672, 6.776], [1.085, 8.897, 9.984], [9.697, 3.078, 6.707], [8.788, 1.728, 13.708], [5.442, 7.249, 11.821], [5.755, 5.782, 11.358], [2.15, 1.126, 6.176], [9.974, 0.565, 7.614], [9.91, 5.659, 6.584], [6.497, 2.114, 6.936], [3.071, 4.356, 10.17], [7.138, 0.727, 6.366], [8.472, 10.217, 11.43], [8.919, 4.444, 7.055], [8.658, 4.427, 8.674], [4.135, 9.626, 8.879], [7.323, 4.485, 9.536], [5.292, 8.96, 9.799], [0.322, 5.694, 11.493], [6.092, 4.233, 8.552], [1.461, 0.654, 11.345], [2.488, 2.455, 7.072], [8.942, 10.105, 8.432], [6.124, 3.7, 7.008], [1.508, 7.546, 6.293], [8.492, 1.073, 5.521], [7.582, 3.455, 10.772], [8.657, 0.22, 9.893], [6.912, 5.898, 10.197], [3.309, 4.565, 8.538], [6.03, 0.002, 5.42], [0.724, 1.404, 5.443], [2.962, 2.768, 10.516], [3.248, 2.584, 21.56], [4.998, 3.701, 21.841], [-0.248, 5.111, 21.359], [4.992, 5.072, 23.31], [1.432, 1.267, 19.634], [6.862, 0.17, 19.358], [6.739, 5.412, 19.169], [6.751, 1.118, 22.951], [6.749, -0.139, 21.369], [4.444, 3.803, 16.232], [1.497, 10.322, 23.323], [5.166, 2.513, 17.828], [6.746, 7.835, 21.552], [3.157, 1.86, 17.96], [6.886, 3.876, 17.768], [-0.194, 1.528, 17.622], [3.215, 0.148, 19.239], [1.408, 2.704, 18.263], [-0.258, 5.508, 19.334], [8.448, 8.061, 17.78], [3.237, 5.112, 21.359], [6.755, 10.382, 15.918], [8.502, 3.7, 21.844], [8.495, 5.074, 23.311], [5.136, 1.242, 19.415], [5.084, 6.546, 19.597], [8.504, 10.322, 23.321], [4.999, 10.323, 23.324], [4.996, 8.953, 21.851], [3.294, 5.522, 19.235], [3.245, -0.14, 21.367], [-0.435, 4.778, 15.362], [-0.249, 2.585, 21.562], [3.242, 6.363, 22.945], [1.499, 3.702, 21.848], [8.567, 2.688, 18.149], [-0.25, -0.138, 21.363], [-0.255, 7.836, 21.555], [5.002, 2.265, 23.37], [1.491, 7.515, 23.374], [8.511, 6.552, 19.385], [6.714, 6.814, 17.614], [4.919, 0.838, 16.495], [3.25, 1.115, 22.951], [1.584, 9.312, 19.654], [8.53, 9.218, 19.671], [1.456, 6.471, 19.28], [1.501, 2.264, 23.378], [4.996, 7.512, 23.373], [3.171, 6.878, 13.737], [8.565, 3.975, 19.72], [6.744, 6.365, 22.94], [9.878, 6.412, 17.199], [6.741, 5.111, 21.355], [5.08, 8.006, 17.966], [8.497, 8.953, 21.847], [-0.249, 1.114, 22.951], [6.777, 9.376, 17.864], [5.132, 9.026, 15.965], [-0.159, -0.038, 19.256], [6.753, 2.586, 21.557], [8.492, 7.515, 23.372], [4.874, 9.222, 19.648], [3.652, 6.701, 17.588], [1.494, 8.953, 21.848], [3.244, 7.836, 21.56], [4.843, 3.986, 19.415], [1.391, 3.973, 19.766], [1.495, 5.073, 23.321], [8.5, 2.265, 23.378], [8.581, 1.287, 19.572], [-0.256, 6.367, 22.944], [7.069, 1.392, 17.526], [3.276, 5.568, 14.151], [10.011, 5.167, 16.598], [1.602, 7.769, 17.185], [3.62, 4.507, 13.428], [8.21, 1.134, 15.076], [4.141, 10.108, 16.166], [-0.323, 9.213, 17.68], [0.993, 8.136, 14.857], [-0.202, 10.176, 15.435], [2.55, 4.37, 17.541], [3.304, 4.517, 16.402], [1.058, 3.778, 13.948], [5.821, 0.635, 14.059], [2.717, 5.312, 15.43], [3.339, 9.673, 17.354], [5.456, 3.126, 14.108], [8.195, 8.961, 15.89]]}, "run_times": ["melt and quench of 2 cells with the learned potential PET-MAD, 64 runs (162 atoms): 2,868 to 6,389 s each on 4 vCPUs (AMD EPYC).", "r²SCAN relaxation, 128 runs (162 atoms): 114 to 1,656 s each on 16 vCPUs (AMD EPYC, Intel Xeon).", "HSE06 single point, 4 runs (162 atoms): 556 to 766 s each on 16 vCPUs (AMD EPYC, Intel Xeon)."]}